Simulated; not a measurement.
{"formula": "Zn2MoO4(TeO3)", "space_group": "P2_1", "property": "the gap and the moments in a hybrid functional", "method": {"name": "a hybrid functional, starting from the crystal as relaxed in r²SCAN", "program": "dft", "settings": {"hybrid": "PBE0"}, "run_in": "PBE0", "as_run": ["The DFT code calculated the crystal as relaxed in r²SCAN, with no atom moved, in PBE0, which has 25% exact exchange at every range, with the rest of exchange and correlation from PBE."], "in_general": "Bands and any moments are made self-consistent in the hybrid from the ground state's magnetic order, with atoms held and without spin–orbit coupling. The less a crystal screens, the more exact exchange it needs. In our tests against 125 nonmagnetic solids' measured gaps, HSE06 was mostly nearer where PBE0 gave under 5 eV, which averaged 0.5 too wide. PBE0 was nearer above. Beyond 6.5 eV both fell short. The DFT code gives the levels and the moments, and our own scripts find the band edges among them."}, "notes": ["The DFT code calculated the crystal as relaxed in r²SCAN, with no atom moved, in PBE0, which has 25% exact exchange at every range, with the rest of exchange and correlation from PBE."], "values": {"band_gap_by_PBE0_in_eV": 5.55}, "structure": {"cell": {"a": 5.163, "b": 8.43, "c": 7.267, "beta": 99.53}, "sites": [["Zn", "2a", 0.0233, 0, 0.2616], ["Zn", "2a", 0.4476, 0.176, 0.9859], ["Mo", "2a", 0.4227, 0.67, 0.4832], ["Te", "2a", 0.0141, 0.8886, 0.8574], ["O", "2a", 0.1882, 0.346, 0.954], ["O", "2a", 0.2057, 0.6972, 0.8689], ["O", "2a", 0.2212, 0.5204, 0.5522], ["O", "2a", 0.2454, 0.8484, 0.4473], ["O", "2a", 0.2522, 0.9891, 0.0487], ["O", "2a", 0.2872, 0.1935, 0.3453], ["O", "2a", 0.4966, 0.1096, 0.7337]], "relaxed_in": "r²SCAN", "starting_structure": "a measured one from the Crystallography Open Database"}, "notes_on_the_results": {"notes": ["Band gap (PBE0): 5.55 eV, direct, at Γ. r²SCAN's own gap is 3.82 eV, from a point near k = (0, 0.33, 0) to Γ, and its least direct gap is 3.84 eV. Here k is in the reciprocal axes of the conventional cell."]}, "run_times": {"this_calculation": ["PBE0 single point with band energies (22 atoms, 20 k-points, bands at 7 k-points): 1.7 min on 16 vCPUs (Intel Xeon)."]}}